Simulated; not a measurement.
{"formula": "Ti0.5Al1.5O3", "space_group": "P-1", "property": "random alloy", "of": {"alloy": "(Ti1-xAlx)2O3", "x": 0.75}, "method": {"name": "r²SCAN+U (U = 1.4 eV on Ti) on a special quasirandom cell of 60 atoms, at 0 K and without the entropy of mixing; the gap is HSE06's without spin–orbit coupling, from that cell's highest filled level to its lowest empty one", "program": "The DFT code, and icet 4.0 for the arrangement", "known_error": "In our tests on seven magnetic oxides of Ti or V, HSE06's gap was 0.9 to 2.2 eV wider than the measured one."}, "notes": ["The gap is that of one small arrangement, whose outermost levels may lie on a few atoms, so it can differ in a larger cell.", "HSE06 can hold up the moments of an open d shell, and open a false gap in a compound that is really a metal, or make a real gap far too wide.", "r²SCAN+U can choose the wrong magnetic order for an end member, or give one to a crystal that really has none.", "The distances are means over each shared site's 6 nearest atoms.", "Ti is spread evenly over 2 kinds of site, though real atoms may prefer one.", "The formation energy is relative to fcc Al, Ti's fitted energy and O₂'s fitted energy.", "Our list of phases has no other structure of this formula, so none was compared."], "caution": "Some of these results are doubtful; see the notes after them.", "values": {"band_gap_eV": 2.39, "mixing_energy_meV_per_atom": 46.8, "interaction_parameter_eV_per_shared_site": 0.624, "formation_energy_eV_per_atom": -3.285, "net_spin_moment_μB_per_atom": 0.0, "mean_sizes_of_spin_moments_in_atomic_spheres_μB": {"Ti": 0.65}, "density_g_per_cm3": 4.1, "volume_Å3_per_atom": 9.1, "volume_above_vegards_law_percent": 0.6, "mean_nearest_neighbour_distances_Å": {"Ti–O": 2.03, "Al–O": 1.93}}, "structure": {"cell": {"a": 4.858, "b": 4.876, "c": 5.225, "alpha": 117.25, "beta": 90.23, "gamma": 119.87}, "sites": [[{"Ti": 0.25, "Al": 0.75}, "2i", 0.1455, 0.2937, 0.4434], [{"Ti": 0.25, "Al": 0.75}, "2i", 0.3519, 0.7058, 0.0578], ["O", "2i", 0.056, 0.8054, 0.2508], ["O", "2i", 0.25, 0.8067, 0.7518], ["O", "2i", 0.4448, 0.4981, 0.2501]], "relaxed_in": "r²SCAN+U", "starting_structure": "one between the relaxed Ti2O3 and Al2O3, both begun in the structure of Ti2O3, which is a measured one from the Crystallography Open Database"}, "ground_state": {"method": "r²SCAN+U", "program": "dft", "energy_above_hull_meV_per_atom": 50}, "notes_on_the_results": {"notes": ["Among measured and predicted phases the hull is of Al2O3 (R-3c) and Ti2O3 (Immm), and lies 3 meV per atom below the end members in this structure, from which the mixing energy is taken.", "The cell's spins were started in the antiferromagnetic order that was found for Ti2O3, with its ions' orbitals filled as in the end members. No other start was tried, so a lower state may exist, and a real alloy's spins may be disordered. The mixing energy is taken from each end member's own lowest state, which for Al2O3 has no moments.", "A U can give moments to a compound with one d electron that really has none, as it does the metal SrVO₃, and VO₂, whose ions really pair. An end member here has similarly small moments, so the alloy's values may share that doubt.", "The structure is the supercell's average, in Ti2O3's symmetry, and the atoms lie up to 0.17 Å from its sites. A learned potential took the relaxation's first steps, and DFT finished it."]}, "run_times": {"this_property": ["r²SCAN+U single point, 41 runs: from 5 s (10 atoms, 5×5×5 k-mesh, light settings) to 4.4 min (10 atoms, 108 k-points, spin-polarised) on 4 vCPUs, summing to 38 min.", "r²SCAN+U single point, 7 runs (spin-polarised): from 17 s (20 atoms, 108 k-points, light settings) to 2.3 min (20 atoms, 256 k-points) on 16 vCPUs, summing to 7.0 min.", "r²SCAN+U single point (60 atoms, 80 k-points, spin-polarised): 21 min on 32 vCPUs (AMD EPYC).", "r²SCAN+U search for the lowest filling of the orbitals, 6 runs (spin-polarised, light settings): from 41 s to 6.0 min (both of those: 10 atoms, 3×3×3 k-mesh) on 4 vCPUs, summing to 13 min.", "r²SCAN+U relaxation, 16 runs: from 22 s (10 atoms, 108 k-points, spin-polarised, 7 steps) to 11 min (20 atoms, 98 k-points, spin-polarised, 18 steps) on 16 vCPUs, summing to 44 min.", "r²SCAN+U relaxation (60 atoms, 48 k-points, spin-polarised, 6 steps): 30 min on 32 vCPUs (AMD EPYC).", "r²SCAN+U single point with band energies, 3 runs (20 atoms, 256 k-points, spin-polarised): from 1.9 min (bands at 41 k-points) to 2.8 min (bands at 306 k-points) on 16 vCPUs (Intel Xeon), summing to 6.6 min.", "r²SCAN+U single point with band energies, 2 runs (60 atoms, 80 k-points, spin-polarised): 21 min (bands at 108 k-points) and 24 min (bands at 61 k-points) on 32 vCPUs (AMD EPYC).", "The learned potential PET-MAD, first guess at the structure, which DFT may not use (20 atoms): 19 s on 4 vCPUs (Intel Xeon).", "r²SCAN single point, 3 runs (20 atoms): from 3 s (240 k-points) to 10 s (75 k-points, spin-polarised) on 16 vCPUs (AMD EPYC), summing to 19 s.", "r²SCAN single point (10 atoms, 448 k-points): 3 s on 4 vCPUs (AMD EPYC).", "r²SCAN relaxation, 3 runs (20 atoms): from 6 s (32 k-points, 2 steps) to 21 s (75 k-points, 9 steps) on 16 vCPUs, summing to 44 s.", "r²SCAN single point with band energies, 2 runs (10 atoms, 448 k-points): 5 s (bands at 101 k-points) and 5 s (bands at 3 k-points) on 4 vCPUs.", "The learned potential PET-OMat, relaxations of the shaken end members, with the choice of their supercell (60 atoms): 27 s on 4 vCPUs (Intel Xeon).", "icet and the learned potential PET-OMat, search for a special quasirandom structure, and its relaxation to start DFT from (60 atoms): 33 s on 4 vCPUs (Intel Xeon).", "r²SCAN+U relaxation, unconverged (60 atoms, 48 k-points, spin-polarised, 6 steps): 22 min on 16 vCPUs (AMD EPYC).", "r²SCAN+U relaxation, unconverged (60 atoms, 48 k-points, spin-polarised, 6 steps): 27 min on 32 vCPUs (AMD EPYC).", "r²SCAN+U relaxation, with its SCF unconverged, 2 runs (60 atoms, 48 k-points, spin-polarised): 9.6 to 10 min each on 16 vCPUs (AMD EPYC).", "r²SCAN+U single point, with its SCF unconverged (60 atoms, 80 k-points, spin-polarised): 19 min on 16 vCPUs (AMD EPYC).", "r²SCAN+U single point with band energies, with its SCF unconverged, 4 runs (60 atoms, 80 k-points, spin-polarised): from 18 min (bands at 61 k-points) to 38 min (bands at 108 k-points) on 16 vCPUs (AMD EPYC), summing to 1.8 h.", "HSE06 single point with band energies, 2 runs (60 atoms, 3×3×3 k-mesh, bands at 3 k-points, spin-polarised): 23 to 76 min each on 32 vCPUs (AMD EPYC).", "PBEsol+U single point, 2 runs (60 atoms, 8 k-points, spin-polarised): 28 to 54 s each on 16 vCPUs (AMD EPYC).", "PBEsol+U search for the lowest filling of the orbitals (60 atoms, 8 k-points, spin-polarised, light settings): 2.2 min on 16 vCPUs (AMD EPYC).", "Together these used 184 vCPU-hours.", "Its runs, timed or not, include those on its pure end members."]}}